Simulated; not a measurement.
{"formula": "V4W2Ga3C3", "space_group": "C2/c", "property": "relaxed structure and formation energy", "method": {"name": "r²SCAN", "program": "dft", "known_error": "On alloys and other crystals with few anions or none in our tests, it missed measured formation enthalpies by 0.05 eV per atom and volumes by 1.5% on average. Its competing phases and elements may have used any of our builds. Put on one zero, their energies agreed within 0.13 meV per atom in nine of ten, but about one magnetic run in fifty ended in another state."}, "notes": ["A learned potential took the relaxation's first steps, and DFT finished it. No distortion of lower symmetry was looked for, except any that an order of spins or orbitals brings, so the crystal may be unstable against one.", "The values with spin–orbit coupling rest on a further run, with no atom moved. All the others leave it out.", "The hull is built from a list of measured and predicted phases of these elements, in the same method. Most of those were relaxed by a learned potential and then loosely by DFT, which in a few left the potential's cell as it was.", "In our tests the cohesive energies of 22 transition metals missed by 0.4 eV per atom on average, and a compound carries its elements' errors in proportion.", "The states at the Fermi level are averaged over about 0.1 eV.", "A label such as V1 counts that element's sites, in the structure's order.", "The formation energy is relative to bcc V, bcc W, α-Ga and graphite.", "Our list of phases has no other structure of this formula, so none was compared."], "structure": {"cell": {"a": 8.897, "b": 5.138, "c": 13.19, "beta": 102.99}, "sites": [["V", "8f", 0.112, 0.0833, 0.0863], ["V", "8f", 0.2213, 0.0835, 0.4137], ["W", "8f", 0.0536, 0.4165, 0.9103], ["Ga", "4e", 0, 0.9302, 0.25], ["Ga", "8f", 0.1736, 0.4096, 0.2502], ["C", "4c", 0.25, 0.25, 0], ["C", "8f", 0.0857, 0.243, 0.5]], "relaxed_in": "r²SCAN", "before_relaxation": {"source": "a calculated one from the Open Quantum Materials Database", "space_group": "C2/c", "cell": {"a": 8.948, "b": 5.166, "c": 13.275, "beta": 102.99}, "sites": [["V", "8f", 0.1117, 0.0831, 0.0857], ["V", "8f", 0.2215, 0.0836, 0.4143], ["W", "8f", 0.0539, 0.4163, 0.9106], ["Ga", "4e", 0, 0.9313, 0.25], ["Ga", "8f", 0.1735, 0.4096, 0.2501], ["C", "4c", 0.25, 0.25, 0], ["C", "8f", 0.0856, 0.2433, 0.5]]}}, "values": {"formation_energy_eV_per_atom": -0.396, "energy_above_hull_meV_per_atom": 34, "cohesive_energy_eV_per_atom": 5.89, "band_gap_eV": 0.0, "states_at_fermi_level_per_eV_per_atom": 0.48, "unenhanced_sommerfeld_coefficient_mJ_per_K2_per_mol_of_atoms": 1.14, "density_g_per_cm3": 9.23, "volume_Å3_per_atom": 12.24, "magnetic_order": "none", "formation_energy_with_spin_orbit_eV_per_atom": -0.388, "band_gap_with_spin_orbit_eV": 0.0, "states_at_fermi_level_with_spin_orbit_per_eV_per_atom": 0.48, "dimensions_of_bonding": 3, "is_polar": false, "nearest_neighbours_Å": {"V–C": 2.01, "W–C": 2.06, "V–Ga": 2.69}, "neighbours": {"V1 and V2": "3 C at 2.01 to 2.04 Å, 3 Ga at 2.69 Å, 5 V at 2.80 to 2.97 Å and 4 W at 2.84 to 2.97 Å", "W": "3 C (1 at 2.06 and 2 at 2.10 Å), 3 Ga (2 at 2.72 and 1 at 2.73 Å), 8 V (2 at 2.84 and 6 at 2.97 Å) and 1 W at 2.87 Å", "Ga1 and Ga2": "4 V at 2.69 Å, 2 W at 2.72 to 2.73 Å and 6 Ga at 2.91 to 3.09 Å [anticuboctahedron]", "C1 and C2": "4 V at 2.01 to 2.04 Å and 2 W at 2.06 to 2.10 Å [CV₄W₂ octahedron, angles 87 to 94°]"}, "lowest_mixture_of_other_formulas": [{"formula": "V2GaC", "space_group": "P6_3/mmc", "share_of_atoms": 0.667, "formation_energy_eV_per_atom": -0.586, "structure_is_from": "the Materials Project"}, {"formula": "WC", "space_group": "P-6m2", "share_of_atoms": 0.167, "formation_energy_eV_per_atom": -0.177, "structure_is_from": "the Materials Project"}, {"formula": "WGa4", "space_group": "Im-3m", "share_of_atoms": 0.104, "formation_energy_eV_per_atom": -0.091, "structure_is_by_analogy": true}, {"formula": "W", "share_of_atoms": 0.062}], "energy_above_that_mixture_meV_per_atom": 34}, "notes_on_the_results": {"notes": ["Through its 3 C, each V shares edges with 2 V and 1 W, and corners with 5 V (V–C–V 93 to 180°) and 4 W. Through its 3 C, W shares edges with 2 V and 1 W, and corners with 8 V and 1 W (W–C–W 180°). That count leaves out Ga.", "No lower state came from starting with parallel or opposed spins."]}, "run_times": {"relaxation_and_ground_state": ["The learned potential PET-OMat, first guess at the structure, which DFT may not use (24 atoms): 9 s on 4 vCPUs (AMD EPYC).", "r²SCAN single point (24 atoms, 36 k-points, spin-polarised): 47 s on 4 vCPUs (Intel Xeon).", "r²SCAN single point, 10 runs: from 13 s (24 atoms, 120 k-points, light settings) to 50 s (48 atoms, 60 k-points, spin-polarised, light settings) on 16 vCPUs, summing to 4.3 min.", "r²SCAN relaxation (24 atoms, 147 k-points, 5 steps): 22 s on 16 vCPUs (AMD EPYC).", "r²SCAN single point with band energies (24 atoms, 192 k-points, bands at 219 k-points): 29 s on 16 vCPUs (AMD EPYC).", "r²SCAN single point with density of states (24 atoms, 72 k-points, 576-point k-mesh for the density of states): 44 s on 16 vCPUs (Intel Xeon).", "r²SCAN+SOC single point with density of states (24 atoms, 72 k-points, 576-point k-mesh for the density of states): 77 s on 16 vCPUs (AMD EPYC).", "Together these used 2.0 vCPU-hours."]}}